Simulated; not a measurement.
{"material": "amorphous Ga₀.₆Nb₀.₄O₁.₉ on 4H-SiC", "family": "amorphous insulators on GaN and silicon carbide", "design": {"channel": "4H-SiC", "host": "Ga", "guest": "Nb", "share": 0.4, "nitrogen": 0}, "what": "one cell of amorphous Ga₀.₆Nb₀.₄O₁.₉", "formula": "Ga23Nb15O72", "method": "Quenched from the melt with the learned potential PET-MAD, which also gave the vibrations, and relaxed with its cell in r²SCAN (our DFT code). The gap with vibrations is from one snapshot, so its difference from the gap at rest is noisy. A gap is at Γ. It passes over one filled level for every 20 anions, and up to as many empty ones that are spread over fewer than ten atoms. The optical permittivity is from r²SCAN in VASP.", "check_against_measurements": {"summary": "Barriers for holes were compared with 18 photoemission values from three groups, mostly of simple oxides on GaN. A change of insulator within one group's values was 0.63 eV off, against 1.03 eV for predicting no change, but among the metal oxides alone it was hardly better than predicting no change. Barriers for electrons failed the same check (1.6 eV off, no better than no change), and oxynitrides, the interface's own dipole and the other properties are unchecked.", "properties": {"barrier for holes": {"bar": "missed, with an error in a change of 0.63 eV, where 0.5 was allowed and predicting no change gives 1.03", "least_change_taken_as_resolved": "0.65 eV"}}, "failed": {"barrier for electrons": "an error in a change of 1.63 eV, against a bar of 0.50 and 1.60 for predicting no change"}}, "known_limit": "Against 12 measured cases on GaN and SiC, ten of this method's conduction edges were within about 0.8 eV, as often high as low. MgO's was about 3 eV too low, and that of an oxide of Al and Ti 1.5 eV too high. So a change in the barrier for electrons between insulators was no better than predicting none.", "caveats": ["By our own rule, a cell is partly crystallised if its cations' strongest Bragg peak is over half a perfect crystal's. Glassy ones have 0.15 to 0.4 of it, and some lie between.", "The hybrid's gaps of these glasses can miss those of real films by about 2 eV either way. Silica's is 9.9 eV against a measured 8.9 (Afanas'ev and Stesmans, 2000), and MgO's barriers on GaN are 2.3 eV for holes and 0.1 for electrons, against a measured 1.2 and 2.8 (Supardan and colleagues, 2019)."], "quench_ps": 14.4, "partly_crystallised": false, "density_g_cm3": 4.097, "optical_permittivity_zz": 3.302, "gap_ev": {"r2scan": 3.745, "hse06": 4.834, "dielectric_dependent_pbe0": 6.104, "dielectric_dependent_pbe0_with_vibrations": 5.693}, "cations": {"Ga": {"anions_around": 4.348, "median_bond_angstrom": 1.88}, "Nb": {"anions_around": 5.667, "median_bond_angstrom": 1.957}}, "largest_force_left_ev_angstrom": 0.019, "structure_from_learned_potential": {"lattice_angstrom": [[11.985, 0.0, 0.0], [0.0, 11.985, 0.0], [0.0, 0.0, 11.985]], "sites_fractional": [["O", 0.643, 0.3892, 0.6381], ["Ga", 0.8466, 0.4895, 0.1157], ["O", 0.4697, 0.8938, 0.6429], ["O", 0.454, 0.645, 0.7326], ["Ga", 0.4354, 0.0025, 0.1788], ["O", 0.6054, 0.5934, 0.5734], ["Ga", 0.6809, 0.3602, 0.9093], ["O", 0.271, 0.9937, 0.7305], ["O", 0.2071, 0.4056, 0.4945], ["Nb", 0.4279, 0.6241, 0.5845], ["O", 0.5674, 0.2342, 0.5257], ["Nb", 0.1738, 0.768, 0.4613], ["O", 0.4391, 0.0817, 0.8856], ["Nb", 0.9556, 0.5452, 0.763], ["O", 0.0878, 0.8607, 0.375], ["O", 0.3449, 0.2179, 0.4654], ["O", 0.6746, 0.7273, 0.7281], ["Nb", 0.6634, 0.7277, 0.4894], ["Ga", 0.4932, 0.3441, 0.6029], ["O", 0.4858, 0.1429, 0.2759], ["O", 0.8429, 0.6415, 0.0762], ["Ga", 0.0576, 0.2157, 0.2055], ["Ga", 0.7455, 0.8941, 0.0346], ["O", 0.0506, 0.514, 0.6499], ["Nb", 0.958, 0.0108, 0.9617], ["O", 0.6845, 0.8015, 0.1394], ["O", 0.1126, 0.2416, 0.0657], ["O", 0.0637, 0.6554, 0.478], ["Ga", 0.6092, 0.9902, 0.6019], ["Ga", 0.4213, 0.8947, 0.4679], ["O", 0.0683, 0.2825, 0.8048], ["O", 0.7673, 0.7938, 0.9197], ["O", 0.6972, 0.0148, 0.9519], ["O", 0.2771, 0.7214, 0.3554], ["O", 0.918, 0.0532, 0.4389], ["Nb", 0.1632, 0.9953, 0.6112], ["O", 0.4381, 0.8405, 0.1317], ["Nb", 0.8392, 0.7918, 0.7738], ["O", 0.8423, 0.8808, 0.6484], ["Ga", 0.0494, 0.0068, 0.3669], ["O", 0.7379, 0.0843, 0.599], ["Ga", 0.1937, 0.5075, 0.6042], ["Nb", 0.9753, 0.3192, 0.9403], ["O", 0.6228, 0.481, 0.8245], ["O", 0.8659, 0.2468, 0.6815], ["O", 0.5787, 0.028, 0.7514], ["O", 0.8107, 0.675, 0.5309], ["Nb", 0.5922, 0.1175, 0.9043], ["Ga", 0.8799, 0.0152, 0.5873], ["O", 0.4509, 0.8423, 0.867], ["O", 0.6568, 0.2296, 0.8087], ["O", 0.6719, 0.8764, 0.5179], ["O", 0.9526, 0.391, 0.0823], ["Ga", 0.9139, 0.2169, 0.414], ["O", 0.1972, 0.8335, 0.1567], ["O", 0.5841, 0.3553, 0.2169], ["O", 0.6736, 0.7131, 0.3421], ["O", 0.7043, 0.4743, 0.0317], ["O", 0.387, 0.9291, 0.3143], ["O", 0.7621, 0.5287, 0.2406], ["O", 0.2671, 0.6423, 0.5759], ["O", 0.277, 0.2419, 0.903], ["O", 0.1069, 0.9964, 0.9888], ["Ga", 0.5442, 0.7345, 0.1058], ["O", 0.7868, 0.2768, 0.4723], ["O", 0.8814, 0.9488, 0.0796], ["Ga", 0.5464, 0.7314, 0.8219], ["Nb", 0.7317, 0.2517, 0.6113], ["Ga", 0.32, 0.8086, 0.2357], ["O", 0.2974, 0.0642, 0.1171], ["O", 0.8365, 0.3543, 0.8907], ["O", 0.4077, 0.2773, 0.7087], ["O", 0.9259, 0.2409, 0.2691], ["O", 0.0908, 0.8658, 0.6001], ["O", 0.4808, 0.7427, 0.4839], ["Ga", 0.2601, 0.2016, 0.048], ["Nb", 0.2612, 0.2908, 0.7598], ["Ga", 0.0208, 0.2231, 0.6675], ["Nb", 0.4227, 0.9619, 0.7756], ["O", 0.1541, 0.0707, 0.4686], ["O", 0.3735, 0.287, 0.1111], ["O", 0.0741, 0.055, 0.2243], ["O", 0.0268, 0.2584, 0.5126], ["O", 0.1639, 0.2566, 0.3113], ["O", 0.5237, 0.6055, 0.1786], ["O", 0.0124, 0.0639, 0.6597], ["O", 0.5841, 0.6787, 0.9615], ["O", 0.9262, 0.1631, 0.9526], ["Ga", 0.7344, 0.6341, 0.9662], ["Ga", 0.623, 0.4957, 0.1769], ["Ga", 0.7798, 0.6932, 0.2211], ["Nb", 0.1945, 0.2565, 0.4603], ["O", 0.918, 0.9215, 0.8417], ["O", 0.2482, 0.4414, 0.7348], ["O", 0.2775, 0.888, 0.5228], ["O", 0.8026, 0.6045, 0.8288], ["O", 0.9051, 0.7272, 0.2955], ["O", 0.4258, 0.4729, 0.5547], ["Ga", 0.4784, 0.1574, 0.4281], ["Ga", 0.1699, 0.9746, 0.1282], ["O", 0.5995, 0.2605, 0.003], ["O", 0.1892, 0.2017, 0.6429], ["Ga", 0.9245, 0.6814, 0.4325], ["O", 0.834, 0.4789, 0.672], ["Nb", 0.512, 0.2389, 0.1467], ["Nb", 0.6947, 0.5411, 0.7031], ["O", 0.0175, 0.4815, 0.8851], ["O", 0.5333, 0.0828, 0.0847], ["O", 0.5095, 0.0204, 0.4845], ["O", 0.9705, 0.7066, 0.7579]]}, "structure_after_r2scan": {"lattice_angstrom": [[12.024, 0.251, -0.043], [0.251, 11.754, 0.275], [-0.043, 0.275, 11.912]], "sites_fractional": [["O", 0.6282, 0.3881, 0.6449], ["Ga", 0.8536, 0.4662, 0.1287], ["O", 0.4776, 0.8949, 0.654], ["O", 0.4582, 0.6423, 0.736], ["Ga", 0.4373, 0.002, 0.1781], ["O", 0.6019, 0.5969, 0.5737], ["Ga", 0.7004, 0.3547, 0.9119], ["O", 0.2745, 0.0089, 0.7247], ["O", 0.1915, 0.4235, 0.4849], ["Nb", 0.4218, 0.6333, 0.5868], ["O", 0.5626, 0.2463, 0.5109], ["Nb", 0.1735, 0.7779, 0.4724], ["O", 0.4434, 0.0882, 0.8866], ["Nb", 0.9438, 0.5167, 0.7768], ["O", 0.077, 0.8657, 0.3814], ["O", 0.3339, 0.233, 0.4396], ["O", 0.6714, 0.7301, 0.7304], ["Nb", 0.6647, 0.7315, 0.4936], ["Ga", 0.487, 0.3502, 0.5932], ["O", 0.487, 0.1362, 0.2706], ["O", 0.8502, 0.623, 0.0861], ["Ga", 0.0383, 0.2392, 0.1922], ["Ga", 0.7576, 0.8814, 0.038], ["O", 0.027, 0.4854, 0.6534], ["Nb", 0.9593, 0.0012, 0.9556], ["O", 0.6932, 0.7889, 0.143], ["O", 0.1169, 0.2371, 0.0521], ["O", 0.0718, 0.6508, 0.502], ["Ga", 0.6075, 0.9933, 0.6032], ["Ga", 0.4212, 0.9049, 0.4677], ["O", 0.0716, 0.2705, 0.7968], ["O", 0.7787, 0.7828, 0.9236], ["O", 0.7056, 0.0067, 0.9522], ["O", 0.277, 0.7273, 0.3688], ["O", 0.9129, 0.0611, 0.4392], ["Nb", 0.1655, 0.0058, 0.6059], ["O", 0.4427, 0.8384, 0.1399], ["Nb", 0.8412, 0.7804, 0.7738], ["O", 0.8442, 0.8793, 0.6487], ["Ga", 0.0426, 0.0187, 0.3616], ["O", 0.734, 0.0885, 0.5979], ["Ga", 0.1624, 0.5276, 0.5924], ["Nb", 0.9984, 0.3053, 0.9372], ["O", 0.6209, 0.4761, 0.8349], ["O", 0.8655, 0.2435, 0.6806], ["O", 0.579, 0.0346, 0.7523], ["O", 0.8121, 0.6769, 0.546], ["Nb", 0.5988, 0.1154, 0.9044], ["Ga", 0.8794, 0.018, 0.5889], ["O", 0.4471, 0.8438, 0.8748], ["O", 0.6732, 0.2279, 0.8121], ["O", 0.6694, 0.8845, 0.5116], ["O", 0.9623, 0.3676, 0.091], ["Ga", 0.9006, 0.2275, 0.4101], ["O", 0.1991, 0.8397, 0.1644], ["O", 0.5887, 0.341, 0.2223], ["O", 0.6837, 0.7073, 0.3487], ["O", 0.7154, 0.4606, 0.0402], ["O", 0.3847, 0.9336, 0.315], ["O", 0.7676, 0.5075, 0.2521], ["O", 0.2618, 0.6541, 0.5897], ["O", 0.2785, 0.2551, 0.8934], ["O", 0.1078, 0.9926, 0.9838], ["Ga", 0.5506, 0.7313, 0.1101], ["O", 0.7792, 0.2941, 0.4743], ["O", 0.8912, 0.937, 0.0796], ["Ga", 0.5434, 0.7323, 0.8243], ["Nb", 0.7285, 0.2571, 0.614], ["Ga", 0.3231, 0.81, 0.2432], ["O", 0.2991, 0.0661, 0.1124], ["O", 0.8567, 0.3718, 0.8832], ["O", 0.4012, 0.2726, 0.6923], ["O", 0.9052, 0.2415, 0.2626], ["O", 0.0982, 0.8705, 0.6058], ["O", 0.481, 0.753, 0.4854], ["Ga", 0.2697, 0.2073, 0.0389], ["Nb", 0.257, 0.295, 0.7447], ["Ga", 0.0177, 0.2294, 0.6547], ["Nb", 0.4239, 0.9704, 0.7794], ["O", 0.1486, 0.0814, 0.4585], ["O", 0.379, 0.2918, 0.1005], ["O", 0.0702, 0.0697, 0.2177], ["O", 0.0164, 0.272, 0.4997], ["O", 0.1401, 0.284, 0.297], ["O", 0.5323, 0.5986, 0.1862], ["O", 0.013, 0.0666, 0.6551], ["O", 0.5911, 0.6783, 0.9666], ["O", 0.9244, 0.1601, 0.9442], ["Ga", 0.7408, 0.6249, 0.9746], ["Ga", 0.6308, 0.4826, 0.1848], ["Ga", 0.7888, 0.6732, 0.2316], ["Nb", 0.183, 0.2751, 0.4453], ["O", 0.9244, 0.9076, 0.8408], ["O", 0.2368, 0.4472, 0.7175], ["O", 0.2783, 0.8966, 0.5222], ["O", 0.799, 0.5963, 0.8329], ["O", 0.9161, 0.6918, 0.3081], ["O", 0.4201, 0.4859, 0.5454], ["Ga", 0.4724, 0.1702, 0.4194], ["Ga", 0.1684, 0.9847, 0.1282], ["O", 0.6104, 0.2561, 0.0022], ["O", 0.1831, 0.21, 0.6261], ["Ga", 0.929, 0.667, 0.4529], ["O", 0.8175, 0.4691, 0.6743], ["Nb", 0.518, 0.2362, 0.1406], ["Nb", 0.6849, 0.5401, 0.7092], ["O", 0.04, 0.4655, 0.8916], ["O", 0.539, 0.0779, 0.0827], ["O", 0.4971, 0.0327, 0.4931], ["O", 0.9663, 0.6813, 0.7574]]}, "run_times": ["r²SCAN and HSE06 on the channel's crystal in our DFT code (8 atoms): 8 s on 16 vCPUs (Intel Xeon).", "melt, quench and vibrations of the glass with PET-MAD, 6 runs (110 atoms): 2,118 to 2,703 s each on 4 vCPUs (AMD EPYC).", "r²SCAN relaxation of the glass in our DFT code, 6 runs (110 atoms): 186 to 774 s each on 16 vCPUs (AMD EPYC, Intel Xeon).", "levels of the glass in our DFT code, once with HSE06 and twice with dielectric-dependent PBE0, 6 runs (110 atoms): 382 to 676 s each on 16 vCPUs (AMD EPYC, Intel Xeon).", "melt and quench of the insulator on the channel with PET-MAD, 10 runs (284 atoms): 1,337 to 2,484 s each on 16 vCPUs (AMD EPYC).", "r²SCAN relaxation of the stack in our DFT code, 10 runs (380 atoms): 254 to 841 s each on 16 vCPUs (Intel Xeon)."]}